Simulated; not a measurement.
{"property": "capture of carriers at a defect's level", "host": "β-Si₃N₄", "formula": "Si3N4", "space_group": "P6_3/m", "defect": "Au on a site of Si", "symbol": "Au_Si", "level": "(0/-1)", "series": ["Capture at the levels of Au_Si in β-Si₃N₄", "Capture at the (0/-1) level of Au_Si in β-Si₃N₄, alone and with a neighbouring defect", "Capture at the (0/-1) level of defects on a site of Si in β-Si₃N₄", "Capture at the (0/-1) level of Au on a cation's site, in several hosts"], "method": "Every value is calculated by DFT, and not measured, in our plane-wave PAW DFT code. Each is under its method's name: the screened hybrid HSE06; DD-r²SCAN, which is r²SCAN with a share of 1/ε∞ = 0.248 of unscreened exact exchange; the middle-range hybrid HISS; or plain r²SCAN, whose gap is too narrow. The cell has 168 sites, on r²SCAN's lattice, with one mean-value k-point and smooth cutoffs centred on 480 eV (HSE06 and HISS) and 510 eV (DD-r²SCAN and r²SCAN). Each charge's start came from a search of many sites, shapes and spins in r²SCAN and HSE06. HSE06 relaxed those starts. To find two states that a downhill path joins, one charge's structure is then given the other charge and relaxed. Each method relaxed both states at those spins, and followed each along the line through the minima, with closed shells kept unpolarised. Lower electronic states were searched for at both minima's structures, and not at the other points. The points take a looser SCF tolerance than the default, which moved a test's energy by under 0.2 meV. Where the carrier leaves its orbital on the defect, the difference of the two curves is extended as a straight line. Levels have Kumagai and Oba's correction (Phys. Rev. B 89, 195205), and count from that method's own band edges. The ions beyond the cell are added, as a second vibration that a point charge displaces, to the relaxation energies, Huang–Rhys factors, light, barriers and cross-sections. Cross-sections follow Alkauskas, Yan and Van de Walle (Phys. Rev. B 90, 075202), on each method's anharmonic curves. All take HSE06's electron–phonon coupling with the bands within 26 meV of the edge, uncorrected for the cell's charge, and a point charge's Sommerfeld factor at HSE06's harmonic mean mass. That analysis is by our own code. There is no spin–orbit coupling, dispersion term, vibrational entropy or narrowing of the gap by vibrations.", "lab_check": {"result": "This kind missed most of the marks that were set before it was compared with measurements. Only its levels passed. The figures are HSE06's, mostly for Si, Ge and GaN, and no gate oxide or silicon nitride was checked.", "levels": "Passed in HSE06 and DD-r²SCAN, and missed in the other two. 55 of 57 were found, and missed by 0.13 eV on average (10% of the gap), and by up to 0.67. DD-r²SCAN's missed by 0.13, HISS's by 0.18 and r²SCAN's by 0.28. Differences within a host missed by 0.14 eV, which is 90% of their mean size, though those over 0.2 eV had the right sign in 93% of pairs. The only three in oxides (Ga₂O₃ and ZnO) were all about 0.4 eV too shallow (34 to 71% of their depth). HSE06's gaps of GaN and AlN are 8% too narrow, and the other hybrids' 5 to 16% too wide. Oxides' gaps may be further off.", "relaxation_energies": "Missed. 20 were too large by 0.17 eV on average (53% of the measured mean), as an offset and not a factor, and the other hybrids' were larger still. In GaN about 0.07 eV of that comes from how the measured ones are defined. Changes within a host were good to 28%, and those over 0.1 eV had the right sign in 96% of pairs. Ten phonon energies were 37% too low, largely as they leave out the ions beyond the cell.", "light": "Missed. All 16 energies were too low, by 0.45 eV on average (17%; DD-r²SCAN's missed by 12% and HISS's by 11%) and by up to 1.3 in ZnO, though changes over 0.2 eV within a host all had the right sign. Ten widths in GaN were within 11% on average, but their order was unreliable.", "cross_sections": "Missed badly. 30 of 44 got a value. The 16 that release under three times their relaxation energy were off by a median factor of 10, and by up to 10⁵. The other 14 were off by a median factor of about 6,000, and by up to 10¹⁰ or more, nearly all too low, as were all 7 at attractive centres.", "barriers": "Missed. The cross-sections' own had a value for only 11, which missed by 0.02 eV on average, or as much as their size. Of the 16 classical barriers on the curves, 8 were under 0.1 eV, and the rest were 0.12 to 2.3 eV. So a high barrier or a small cross-section here doesn't show that the real capture is slow."}, "known_error": "A random sample, of 69 levels of 25 defects, was repeated in HSE06 in a cell about twice as large, at one k-point. In gaps over 2 eV the levels moved by 0.3% of the gap on average, the relaxation energies by 1.5% of their mean and the barriers by 5% of theirs. In narrower gaps those were 1.3%, 7% and 27%, the last mostly in a few cases. Cross-sections typically moved under twofold, but at worst by over 10⁵ (in Ge). By the later, fuller set of those repeats, about one in nine distances between the minima, and one in seven Huang–Rhys factors, moved by 10% or more. Searching 26 crossings in all coordinates changed their barriers by about 20% of their mean, and lowered 5 by over 0.1 eV. In a small cell, VASP's HSE06 repeated 172 sums of the two relaxation energies to 0.3% of their mean in the wider gaps, and to 0.5% in the narrower. In one more it ended in another electronic state, and was 55% higher. A barrier that rests on an extended curve is rough. Searching 47 defects again, with three times the random moves, found a state that was over 0.1 eV lower at 5 of their 154 stable charges (3%), all in oxides.", "definitions": "Q is the mass-weighted distance along the straight line from the higher charge's minimum (x = 0) to the lower's (x = 1). A charge's relaxation energy is its energy at the other's structure above its own minimum. Its phonon energy is from the cell's curvature along Q about that minimum, and its Huang–Rhys factor counts the phonons in its relaxation. A barrier on the curves is the least classical energy at which the two states meet, with the carrier at its band's edge. Tunnelling or a crossing off the line can make a real activation energy far lower, and a repulsive centre's field adds to it. Marcus's is (released − λ)²/4λ, for the mean relaxation energy λ, where the two are within twofold. A capture is inverted if it releases more than the final charge's relaxation energy. Light's energies are vertical ones, between the level and that band's edge. They're given where they lie in the gap and both charges keep the carrier on the defect, and don't show that it glows. A width is at half height, for a Gaussian. It takes one vibration along the line for all those in the cell, and so is narrower than they would give wherever soft and stiff ones both take part. A cross-section is for direct capture by many phonons alone, into one final structure, and is the coefficient over √(3kT/m), with the density-of-states mass. It leaves out capture through excited or hydrogen-like states, other vibrations, Auger capture and light, so a real one can be far larger. The carrier is taken to be in its band, though many oxides trap holes by themselves. A host's atom between the sites, with an empty site beside it, has sometimes just swung aside by about 1 Å, with its bonds whole. A small v is a vacancy.", "notes_with_values_in_HSE06_unless_they_name_another_method": ["Some of these results are doubtful; see the notes after them."], "band_gap_eV": {"HSE06": 5.77, "DD-r²SCAN": 6.95, "HISS": 6.62, "r²SCAN": 4.99}, "level_above_valence_band_eV": {"HSE06": 1.25, "DD-r²SCAN": 1.75, "HISS": 1.59, "r²SCAN": 0.84}, "distance_between_the_minima_u½Å": {"HSE06": 2.0, "DD-r²SCAN": 1.86, "HISS": 1.93, "r²SCAN": 1.86}, "longest_move_of_an_atom_Å": {"HSE06": 0.16, "DD-r²SCAN": 0.15, "HISS": 0.16, "r²SCAN": 0.15}, "part_of_each_relaxation_energy_from_ions_beyond_the_cell_eV": 0.21, "states": [{"charge": 0, "net_spin_μB": 1, "structure_in_HSE06": "One Au lies 0.39 Å from a 4-fold site of Si, with 4 N at 1.95 to 2.14 Å.", "relaxation_energy_eV": {"HSE06": 0.58, "DD-r²SCAN": 0.6, "HISS": 0.63, "r²SCAN": 0.51}, "phonon_energy_meV": {"HSE06": 28, "DD-r²SCAN": 31, "HISS": 31, "r²SCAN": 28}, "Huang_Rhys_factor": {"HSE06": 15.0, "DD-r²SCAN": 14.0, "HISS": 15.0, "r²SCAN": 13.0}}, {"charge": -1, "net_spin_μB": 0, "structure_in_HSE06": "One Au lies 0.38 Å from a 4-fold site of Si, with 4 N at 1.96 to 2.22 Å.", "relaxation_energy_eV": {"HSE06": 0.64, "DD-r²SCAN": 0.66, "HISS": 0.69, "r²SCAN": 0.58}, "phonon_energy_meV": {"HSE06": 31, "DD-r²SCAN": 34, "HISS": 34, "r²SCAN": 30}, "Huang_Rhys_factor": {"HSE06": 16.0, "DD-r²SCAN": 15.0, "HISS": 16.0, "r²SCAN": 14.0}}], "electron_capture": {"reaction": "Au_Si(0) + e⁻ → Au_Si(-1)", "centre": "neutral", "energy_released_eV": {"HSE06": 4.52, "DD-r²SCAN": 5.2, "HISS": 5.03, "r²SCAN": 4.14}, "barrier_rests_on_an_extended_curve_in": "HSE06, DD-r²SCAN, HISS and r²SCAN", "barrier_on_the_curves_eV": {"HSE06": "over 2.5", "DD-r²SCAN": "over 2.5", "HISS": "over 2.5", "r²SCAN": "over 2.5"}, "Marcus's_barrier_eV": {"HSE06": "over 2.5", "DD-r²SCAN": "over 2.5", "HISS": "over 2.5", "r²SCAN": "over 2.5"}, "emitted_light_eV": {"HSE06": 3.88, "DD-r²SCAN": 4.54, "HISS": 4.34, "r²SCAN": 3.57}, "its_width_at_0_K_eV": {"HSE06": 0.47, "DD-r²SCAN": 0.48, "HISS": 0.49, "r²SCAN": 0.46}, "absorbed_light_that_frees_the_carrier_eV": {"HSE06": 5.1, "DD-r²SCAN": 5.8, "HISS": 5.66, "r²SCAN": 4.65}, "doubts_on_the_cross_section": "In HSE06 the capture releases over three times its relaxation energy, where one vibration gives far too little, and other routes usually take over.", "direct_multiphonon_cross_section_at_300_K_cm²": {"HSE06": "under 1e-24", "DD-r²SCAN": "under 1e-24", "HISS": "under 1e-24", "r²SCAN": "under 1e-24"}, "in_HSE06": {"coupling_eV_per_u½Å": 0.0044, "coupling_taken_at": "Au_Si(-1)", "Sommerfeld_factor_at_300_K": 1.0}}, "hole_capture": {"reaction": "Au_Si(-1) + h⁺ → Au_Si(0)", "centre": "attractive", "energy_released_eV": {"HSE06": 1.25, "DD-r²SCAN": 1.75, "HISS": 1.59, "r²SCAN": 0.84}, "barrier_rests_on_an_extended_curve_in": "HSE06, DD-r²SCAN, HISS and r²SCAN", "barrier_on_the_curves_eV": {"r²SCAN": 0.07}, "Marcus's_barrier_eV": {"HSE06": 0.16, "DD-r²SCAN": 0.5, "HISS": 0.33, "r²SCAN": 0.04}, "emitted_light_eV": {"HSE06": 0.67, "DD-r²SCAN": 1.15, "HISS": 0.97, "r²SCAN": 0.33}, "its_width_at_0_K_eV": {"HSE06": 0.45, "DD-r²SCAN": 0.46, "HISS": 0.46}, "absorbed_light_that_frees_the_carrier_eV": {"HSE06": 1.89, "DD-r²SCAN": 2.41, "HISS": 2.28, "r²SCAN": 1.42}, "doubts_on_the_cross_section": "With the coupling at Au_Si(-1) instead, HSE06 gives 8.9e-16 cm². A value over 4.2e-14 cm² passes what s-wave scattering allows at 300 K, so it only shows that the capture is very fast.", "direct_multiphonon_cross_section_at_300_K_cm²": {"HSE06": 1.2e-14, "DD-r²SCAN": 4.9e-17, "HISS": 5.3e-16, "r²SCAN": 1.3e-13}, "its_range_among_the_hybrids_in_decades": 2.4, "in_HSE06": {"coupling_eV_per_u½Å": 0.043, "coupling_taken_at": "Au_Si(0)", "Sommerfeld_factor_at_300_K": 21.0, "coefficient_at_300_K_cm³_per_s": 1.4e-07, "cross_section_cm²": {"150 K": 1.6e-14, "450 K": 1.3e-14}, "its_activation_energy_near_300_K_eV": 0.0}}, "agreement_between_methods": {"the_level_lies": {"in the gap's lower half": "HSE06, DD-r²SCAN, HISS and r²SCAN"}, "the_lower_barrier_on_the_curves_is": {"the hole's": "HSE06, DD-r²SCAN, HISS and r²SCAN"}, "the_electron's_capture_is": {"inverted": "HSE06, DD-r²SCAN, HISS and r²SCAN"}, "the_hole's_capture_is": {"inverted": "HSE06, DD-r²SCAN, HISS and r²SCAN"}, "range_of_λ_among_the_hybrids_as_percent_of_its_mean": 7}, "atoms_in_HSE06": {"orbital_that_takes_the_carrier": "By Löwdin's projections at x = 0.5 and one k-point, which can make like atoms differ, it has 33% on N4 (mostly p), 26% on Au1 (mostly d) and 14% on N3 (mostly p), and 2% on the half of the atoms that is furthest from the defect.", "bonds_and_near_distances_that_change_most_Å_from_0_to_-1": ["N5–Au1 2.570 → 2.804", "N4–Au1 2.139 → 2.216", "Si3–N3 1.727 → 1.683", "N3–Si4 1.741 → 1.698", "Si1–N4 1.690 → 1.653", "Si2–N4 1.689 → 1.651"], "columns": "atom | place at x = 0, in Å from the defect's middle | move to x = 1, in Å | moments at x = 0 and 1, in μB | Bader charges likewise", "nearest_atoms": ["Au1 | 0.00 0.00 0.00 | 0.00 0.07 0.08 | 0.29 0.00 | 1.00 0.87", "N1 | -1.84 -0.45 -0.44 | 0.04 0.00 0.00 | 0.06 0.00 | -1.90 -1.96", "N2 | 1.29 0.05 1.51 | 0.04 0.05 0.02 | 0.01 0.00 | -1.99 -2.00", "N3 | -0.19 2.04 -0.15 | -0.01 0.10 0.01 | 0.09 0.00 | -1.86 -2.00", "N4 | 1.10 -0.15 -1.83 | -0.06 -0.14 -0.02 | 0.31 0.00 | -1.92 -2.17", "N5 | -0.07 -2.56 -0.17 | -0.04 -0.15 -0.01 | 0.02 0.00 | -2.23 -2.33", "Si1 | 0.13 0.31 -3.13 | 0.02 -0.03 0.02 | 0.03 0.00 | 3.19 3.19", "Si2 | 2.62 -0.86 -1.65 | -0.05 -0.02 -0.02 | 0.02 0.00 | 3.19 3.19", "Si3 | -0.10 2.98 1.30 | -0.02 0.04 -0.01 | 0.01 0.00 | 3.19 3.19", "Si4 | -0.11 2.94 -1.63 | -0.01 0.01 0.01 | 0.01 0.00 | 3.18 3.19"]}, "curves_in_HSE06": {"columns": "x | Q in u½Å | the cell's energy in eV above its own minimum, of Au_Si(0) | of Au_Si(-1). Brackets mark a point that the curve leaves out, as one charge's electrons are changing their state there or before it, and a dash one that wasn't obtained.", "points": ["-2.47 | -4.95 | 2.656 | –", "-1.89 | -3.79 | 1.440 | (3.051)", "-1.26 | -2.53 | 0.611 | 1.956", "-0.61 | -1.22 | 0.139 | 1.070", "0.00 | 0.00 | 0.000 | 0.436", "0.25 | 0.50 | 0.024 | 0.249", "0.50 | 1.00 | 0.094 | 0.112", "0.75 | 1.50 | 0.212 | 0.028", "1.00 | 2.00 | 0.376 | 0.000", "1.56 | 3.12 | (0.873) | 0.142", "2.15 | 4.31 | – | 0.598", "2.76 | 5.54 | – | 1.394", "3.42 | 6.85 | – | 2.593"]}, "host_crystal": {"primitive_cell_Å": ["0.0000 0.0000 -2.9061", "3.8027 -6.5865 0.0000", "-7.6055 0.0000 0.0000"], "supercell_matrix": [[0, 2, 1], [0, 1, -1], [-4, -1, 0]], "nearest_image_Å": 13.2, "means_over_directions_in_r²SCAN": {"optical_permittivity": 4.02, "static_permittivity": 7.75, "mean_longitudinal_optical_phonon_meV": 130}, "masses_of_one_band_and_valley_in_HSE06": {"electron": {"density_of_states": 0.71, "harmonic_mean": 0.47}, "hole": {"density_of_states": 1.0, "harmonic_mean": 0.96}}}, "notes_on_the_results": {"notes_with_values_in_HSE06_unless_they_name_another_method": ["In the search for starts Au_Si(0) had another spin within 0.1 eV, so its spin is undecided.", "In the search for starts Au_Si(-1) had another spin within 0.1 eV, so its spin is undecided."]}, "run_times": ["HSE06 relaxation and search for lower electronic states in our DFT code, 3 runs (168 atoms): 26 to 32 s each on one H100.", "HSE06 in our DFT code: both charges' relaxations, the points of both curves, and the searches for lower electronic states (168 atoms): 204 s on one H100.", "HSE06 relaxation of the perfect supercell, and band edges in the primitive cell, in our DFT code (168 atoms): 27 s on one H200.", "HSE06 electron–phonon couplings with the band edges in our DFT code (168 atoms): 107 s on one H100.", "DD-r²SCAN in our DFT code: both charges' relaxations, the points of both curves, and the searches for lower electronic states (168 atoms): 236 s on one H100.", "DD-r²SCAN relaxation of the perfect supercell, and band edges in the primitive cell, in our DFT code (168 atoms): 17 s on one H200.", "HISS in our DFT code: both charges' relaxations, the points of both curves, and the searches for lower electronic states (168 atoms): 266 s on one H100.", "HISS relaxation of the perfect supercell, and band edges in the primitive cell, in our DFT code (168 atoms): 37 s on one H200.", "r²SCAN in our DFT code: both charges' relaxations, the points of both curves, and the searches for lower electronic states (168 atoms): 943 s on 32 vCPUs (Intel Xeon).", "r²SCAN relaxation of the perfect supercell, and band edges in the primitive cell, in our DFT code (168 atoms): 12 s on 32 vCPUs (AMD EPYC)."]}